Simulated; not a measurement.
{"material": "amorphous SiO₂/largely crystalline HfO₂ with an oxide layer of Po, at 10.9×10¹⁴ cations/cm²", "family": "thinner and thicker dipole layers between amorphous silica and largely crystalline hafnia", "design": {"dopant": "Po", "codopant": null, "share": 50, "cations": 12}, "added_cations_1e14_per_cm2": {"Po": 10.88}, "method": "Learned potentials made this structure. NEP89 quenched the two films, and PET-MAD relaxed them, and then, with every mass set to 25 u, melted the middle of the stack at 5000 K, held it at 3200 K for 4.5 ps, cooled it to 1400 K in 9 ps and then to 100 K, and relaxed it. r²SCAN at 500 eV (PAW, Γ point, dipole correction) then relaxed it for up to 12 steps, towards 0.12 eV/Å. Atoms tagged 0 stayed where the potentials put them, and those tagged 2 moved as one body. The undoped stacks' and crystalline oxides' values were calculated beforehand in the DFT code, with the same PAW files. A threshold shift is the vacuum step of a blank, which is the same stack with a layer of HfO₂, less this stack's. The blank's layer has as many cations as this one. What HSE06 adds to the blank is taken from a blank with eight. No cell was tested for whether bonds still join the silica to the hafnia.", "check_against_measurements": "At this dose the method failed its check. With La, Al and Y, mean shifts from the blank were 0.37 V off, where predicting no shift gives 0.29, though the three came out in the measured order. From the stack with no layer, which wasn't the check's zero, they were 0.20 V off. The measured values were interpolated or scaled from other doses, and the other elements and quantities are unchecked at this one. No measured shift was compared for Po.", "limits": "There is no silicon channel, gate metal or fixed charge, and the layer was put at the interface by hand. The potentials have no explicit long-range electrostatics. PET-MAD's energies favour large dipoles more than r²SCAN's do, so it probably exaggerates differences between layers. The slab's free faces can set its gap. The melt's height is fixed by an assumed volume for each oxide, which the added thickness mostly repeats.", "note": "This is one small glass. Its step scatters from glass to glass by 0.6 to 1.2 V, depending on the layer, so only the mean of many is a prediction. A state's shares are as the DFT code divides it among the atoms, and another division would give other shares.", "zero_of_the_shifts": "The blank only adds HfO₂ to HfO₂, which should shift nothing, yet its vacuum step lies 0.41 ± 0.05 V from that of the stack with no layer, for an unknown cause. So the zero of these shifts is unsure by about that much, and those from the blank were mostly more negative than the measured ones.", "threshold_shift_of_all_cells_V": {"mean": -0.994, "standard_error": 0.062, "cells": 125, "mean_from_the_stack_with_no_layer": -0.578}, "r2SCAN": {"vacuum_step_hafnia_less_silica_eV": -1.656, "slab_gap_eV": 3.323, "highest_filled_state_shares": {"Si": 0.0, "O": 0.87, "Hf": 0.02, "Po": 0.11}, "lowest_empty_state_shares": {"Si": 0.0, "O": 0.46, "Hf": 0.04, "Po": 0.49}, "threshold_shift_V": -0.927, "largest_force_left_eV_per_angstrom": 0.495, "dopants": {"Po": {"effective_coordination_number": 4.33, "oxygen_bond_angstrom": 2.124, "share_of_its_oxygens_on_Si": 0.27, "share_of_its_oxygens_on_Hf": 0.51}}, "Si_O_Si_bridges": 43, "oxygens_on_one_Si": 10, "O_O_bonds": 0}, "structure_from_the_learned_potentials": {"cell_angstrom": [10.5, 10.5, 31.0], "elements": "Si O O O O O Si O O O O O Si Si O Si O O O Si O O O Si O Si Si Si O O Si Si O Si Si Si O O O Si Si O Si O O Si O O O O O Si O Si O O O O Si O Si O Si O O O O O O O O O O O O O O O Hf Hf O O O O O Hf Hf Hf Hf O O O O O O O Hf O Hf Hf O Hf O Hf Hf O O O O O Hf O O O O O O Hf O O O Hf O O Hf Hf O Hf O O Hf O Hf Hf O Hf O O O O O O Hf Hf O O O O O Po O O O O Po O Po Po O Po Po Po O O O O O O O O O Po Po O Po O Po Po O O", "tags": "110111110011111110000100100001110110001000001000001010101010001011100111111222121221212111212211212222212221112112122112121111122212212211122211111111111111111111111111111111111111", "positions_angstrom": [[0.339, 3.882, 10.413], [1.293, 3.602, 11.672], [5.498, 1.942, 7.705], [3.467, 7.83, 12.802], [4.055, 2.978, 11.526], [7.634, 9.106, 16.283], [2.051, 6.163, 9.247], [0.465, 6.563, 16.373], [8.62, 5.064, 6.606], [3.021, 6.167, 7.912], [5.844, 1.229, 11.763], [8.268, 0.631, 12.712], [6.57, 8.053, 10.814], [6.705, 0.154, 12.614], [9.918, 8.976, 17.246], [9.571, 0.725, 13.704], [3.854, 5.272, 12.742], [2.45, 4.68, 5.703], [6.457, 4.384, 7.934], [3.416, 8.642, 6.167], [3.221, 0.674, 7.345], [6.187, 5.684, 14.551], [1.993, 8.897, 6.963], [6.089, 3.212, 6.883], [8.846, 5.897, 14.423], [8.752, 9.887, 7.228], [2.376, 6.126, 6.397], [6.188, 8.374, 7.718], [5.011, 3.895, 5.88], [3.956, 1.263, 9.735], [3.963, 3.664, 12.963], [4.279, 1.373, 11.33], [9.232, 0.253, 5.928], [8.356, 5.818, 10.821], [7.429, 6.202, 13.669], [0.744, 7.982, 7.489], [3.233, 3.182, 7.698], [9.786, 8.64, 7.4], [1.032, 7.44, 9.013], [7.53, 5.58, 7.722], [8.826, 3.444, 6.507], [0.48, 1.343, 7.546], [0.002, 1.269, 5.986], [3.533, 9.895, 5.136], [9.68, 4.888, 10.983], [3.462, 3.5, 6.099], [7.404, 2.807, 6.036], [4.726, 8.61, 7.1], [8.807, 0.345, 8.547], [3.287, 2.171, 5.192], [5.43, 6.969, 11.286], [3.953, 1.818, 8.247], [1.21, 4.766, 9.347], [2.821, 0.724, 5.739], [0.367, 4.84, 18.709], [9.991, 2.781, 5.579], [2.924, 6.442, 10.566], [9.069, 2.975, 8.049], [3.936, 6.622, 11.824], [6.768, 6.92, 7.3], [9.789, 1.638, 8.606], [0.836, 6.633, 6.559], [1.13, 2.967, 13.142], [7.237, 9.408, 7.054], [3.34, 0.384, 12.178], [8.09, 7.443, 10.888], [10.391, 2.345, 9.961], [3.229, 7.18, 5.486], [1.272, 0.677, 5.225], [7.516, 5.43, 12.196], [6.547, 9.342, 11.713], [6.169, 8.501, 9.311], [9.952, 10.228, 19.527], [3.324, 5.823, 22.126], [3.044, 7.675, 16.799], [10.17, 5.438, 25.814], [2.113, 5.444, 25.854], [7.681, 3.696, 24.046], [8.193, 2.944, 17.716], [0.965, 0.188, 25.434], [7.91, 3.77, 19.507], [10.207, 3.687, 23.857], [2.114, 8.937, 25.854], [7.09, 3.026, 15.817], [4.915, 5.45, 25.796], [6.793, 0.407, 21.878], [3.545, 8.942, 24.319], [4.589, 3.353, 21.164], [4.149, 8.27, 18.395], [5.176, 0.149, 20.772], [4.916, 1.949, 25.797], [0.197, 6.799, 20.991], [10.207, 7.19, 23.858], [4.956, 7.194, 23.837], [9.938, 3.34, 20.768], [3.626, 1.859, 22.165], [8.798, 5.445, 24.342], [1.349, 9.472, 21.714], [8.798, 1.945, 24.341], [0.965, 7.19, 25.436], [7.683, 7.197, 24.046], [6.206, 0.198, 25.429], [4.915, 8.947, 25.793], [8.097, 9.698, 18.506], [0.967, 3.689, 25.436], [2.427, 0.19, 24.036], [4.955, 3.693, 23.841], [9.056, 9.225, 22.261], [4.813, 2.185, 16.866], [5.948, 4.939, 21.352], [6.208, 3.696, 25.429], [5.66, 7.042, 17.23], [6.803, 7.894, 21.627], [7.355, 5.447, 25.858], [3.712, 8.697, 22.081], [2.43, 3.693, 24.039], [10.17, 8.946, 25.813], [3.185, 0.103, 21.126], [1.596, 0.968, 20.048], [2.117, 1.939, 25.854], [2.553, 3.733, 20.312], [6.208, 7.197, 25.426], [8.581, 5.431, 22.217], [9.216, 1.544, 15.028], [5.187, 6.805, 21.69], [8.759, 7.395, 21.556], [1.024, 1.844, 22.34], [3.546, 1.942, 24.322], [7.358, 1.949, 25.864], [7.679, 0.199, 24.047], [7.982, 3.615, 21.444], [7.355, 8.948, 25.86], [3.546, 5.444, 24.321], [10.346, 0.366, 21.532], [2.427, 7.192, 24.034], [8.797, 8.948, 24.34], [4.822, 6.982, 19.752], [8.664, 6.348, 17.502], [7.755, 0.087, 20.302], [4.954, 0.195, 23.84], [10.175, 1.939, 25.81], [10.206, 0.186, 23.855], [2.013, 7.527, 21.441], [5.312, 0.778, 18.493], [9.443, 3.856, 16.461], [0.399, 3.947, 14.171], [6.089, 9.301, 18.602], [1.042, 7.652, 14.187], [2.681, 9.718, 14.763], [1.012, 0.18, 18.212], [2.2, 1.437, 16.609], [4.722, 10.118, 16.625], [2.405, 7.8, 19.564], [8.592, 7.847, 19.586], [1.738, 3.45, 18.203], [7.371, 7.838, 13.774], [6.885, 6.189, 18.621], [3.764, 1.039, 15.392], [2.655, 2.976, 13.714], [8.868, 3.636, 14.589], [5.977, 8.635, 15.293], [1.025, 3.788, 21.83], [3.538, 10.172, 19.001], [4.816, 2.474, 19.476], [6.049, 10.391, 14.097], [8.1, 5.646, 9.228], [10.458, 1.98, 18.034], [6.336, 2.362, 21.744], [10.186, 9.754, 13.986], [6.559, 4.421, 17.66], [7.367, 1.095, 17.934], [10.436, 6.871, 18.503], [5.393, 4.142, 15.888], [5.118, 3.186, 13.98], [1.972, 9.29, 12.998], [8.67, 1.696, 22.25], [9.625, 8.043, 15.296], [2.295, 6.355, 15.509], [0.346, 1.532, 12.989], [2.631, 4.68, 16.786]]}, "structure_after_r2SCAN": {"cell_angstrom": [10.5, 10.5, 31.0], "elements": "Si O O O O O Si O O O O O Si Si O Si O O O Si O O O Si O Si Si Si O O Si Si O Si Si Si O O O Si Si O Si O O Si O O O O O Si O Si O O O O Si O Si O Si O O O O O O O O O O O O O O O Hf Hf O O O O O Hf Hf Hf Hf O O O O O O O Hf O Hf Hf O Hf O Hf Hf O O O O O Hf O O O O O O Hf O O O Hf O O Hf Hf O Hf O O Hf O Hf Hf O Hf O O O O O O Hf Hf O O O O O Po O O O O Po O Po Po O Po Po Po O O O O O O O O O Po Po O Po O Po Po O O", "tags": "110111110011111110000100100001110110001000001000001010101010001011100111111222121221212111212211212222212221112112122112121111122212212211122211111111111111111111111111111111111111", "positions_angstrom": [[0.368, 3.907, 10.375], [1.388, 3.669, 11.594], [5.498, 1.942, 7.705], [3.522, 7.998, 12.749], [4.176, 3.136, 11.496], [7.676, 9.304, 16.032], [2.08, 6.199, 9.255], [0.604, 6.774, 16.363], [8.62, 5.064, 6.606], [3.021, 6.167, 7.912], [5.938, 1.344, 11.592], [8.364, 0.901, 12.642], [6.676, 8.138, 10.808], [6.835, 0.339, 12.477], [9.945, 9.353, 17.065], [9.684, 0.848, 13.628], [3.972, 5.42, 12.769], [2.45, 4.68, 5.703], [6.457, 4.384, 7.934], [3.416, 8.642, 6.167], [3.221, 0.674, 7.345], [6.399, 5.606, 14.596], [1.993, 8.897, 6.963], [6.089, 3.212, 6.883], [8.977, 6.032, 14.293], [8.752, 9.887, 7.228], [2.376, 6.126, 6.397], [6.188, 8.374, 7.718], [5.011, 3.895, 5.88], [3.91, 1.334, 9.755], [4.076, 3.801, 12.942], [4.334, 1.511, 11.321], [9.232, 0.253, 5.928], [8.382, 5.82, 10.801], [7.498, 6.243, 13.623], [0.744, 7.982, 7.489], [3.233, 3.182, 7.698], [9.786, 8.64, 7.4], [1.054, 7.468, 9.022], [7.53, 5.58, 7.722], [8.826, 3.444, 6.507], [0.48, 1.343, 7.546], [0.002, 1.269, 5.986], [3.533, 9.895, 5.136], [9.698, 4.877, 10.981], [3.462, 3.5, 6.099], [7.404, 2.807, 6.036], [4.726, 8.61, 7.1], [8.807, 0.345, 8.547], [3.287, 2.171, 5.192], [5.501, 7.114, 11.318], [3.953, 1.818, 8.247], [1.218, 4.813, 9.321], [2.821, 0.724, 5.739], [0.443, 5.416, 18.81], [9.991, 2.781, 5.579], [2.987, 6.488, 10.562], [9.069, 2.975, 8.049], [3.994, 6.762, 11.815], [6.768, 6.92, 7.3], [9.789, 1.638, 8.606], [0.836, 6.633, 6.559], [1.23, 3.078, 13.077], [7.237, 9.408, 7.054], [3.439, 0.589, 12.277], [8.166, 7.45, 10.879], [10.415, 2.363, 9.95], [3.229, 7.18, 5.486], [1.272, 0.677, 5.225], [7.526, 5.436, 12.167], [6.805, 9.48, 11.631], [6.218, 8.531, 9.308], [10.409, 9.831, 19.456], [3.686, 6.018, 21.957], [3.021, 8.049, 16.755], [10.593, 5.651, 25.652], [2.536, 5.657, 25.691], [8.104, 3.909, 23.883], [8.36, 2.941, 17.655], [1.388, 0.402, 25.272], [8.146, 3.721, 19.426], [10.63, 3.901, 23.694], [2.537, 9.151, 25.691], [7.212, 3.019, 15.803], [5.337, 5.663, 25.633], [7.055, 0.584, 21.732], [3.968, 9.156, 24.156], [5.073, 3.621, 21.02], [4.282, 8.474, 18.264], [5.427, 0.437, 20.682], [5.339, 2.162, 25.634], [0.401, 7.235, 20.822], [10.63, 7.403, 23.695], [5.379, 7.408, 23.674], [10.37, 3.584, 20.616], [3.924, 2.245, 21.974], [9.221, 5.659, 24.179], [1.679, 9.708, 21.572], [9.22, 2.159, 24.178], [1.388, 7.404, 25.273], [8.106, 7.411, 23.883], [6.629, 0.411, 25.266], [5.338, 9.16, 25.63], [8.309, 9.959, 18.398], [1.389, 3.903, 25.273], [2.85, 0.403, 23.873], [5.378, 3.906, 23.678], [9.425, 9.38, 22.125], [4.825, 2.285, 16.839], [6.335, 5.278, 21.197], [6.63, 3.91, 25.266], [5.657, 7.304, 16.934], [7.029, 8.34, 21.571], [7.778, 5.661, 25.696], [4.009, 8.901, 21.894], [2.852, 3.906, 23.876], [10.593, 9.159, 25.65], [3.286, 0.442, 21.013], [1.676, 1.204, 19.764], [2.54, 2.152, 25.691], [2.784, 4.028, 19.932], [6.63, 7.411, 25.263], [8.978, 5.633, 22.065], [9.39, 1.699, 14.958], [5.475, 7.111, 21.499], [8.908, 7.582, 21.475], [1.458, 1.817, 22.068], [3.969, 2.156, 24.159], [7.78, 2.162, 25.701], [8.102, 0.412, 23.884], [8.428, 3.788, 21.317], [7.778, 9.162, 25.697], [3.968, 5.658, 24.158], [10.512, 0.462, 21.276], [2.849, 7.406, 23.871], [9.22, 9.162, 24.177], [5.137, 7.192, 19.548], [8.772, 6.989, 17.134], [8.278, 0.332, 20.233], [5.377, 0.409, 23.677], [10.598, 2.153, 25.647], [10.628, 0.399, 23.692], [2.279, 7.755, 21.409], [5.413, 0.954, 18.403], [9.628, 4.021, 16.489], [0.463, 4.075, 14.063], [6.336, 9.429, 18.53], [1.195, 7.779, 14.102], [2.634, 9.936, 14.754], [1.087, 0.344, 17.961], [2.199, 1.732, 16.532], [4.77, 10.243, 16.569], [2.608, 7.853, 19.486], [8.727, 7.892, 19.491], [1.666, 3.948, 18.145], [7.299, 7.859, 13.699], [7.073, 6.581, 18.234], [3.753, 1.188, 15.356], [2.74, 3.149, 13.683], [9.0, 3.767, 14.623], [5.996, 8.859, 15.094], [1.5, 3.77, 21.673], [3.705, 10.325, 19.011], [5.201, 2.73, 19.347], [6.151, 10.586, 13.944], [8.106, 5.639, 9.225], [9.965, 1.605, 18.001], [6.714, 2.583, 21.651], [10.212, 9.85, 13.845], [6.823, 4.684, 17.53], [7.355, 1.186, 17.856], [10.739, 7.446, 18.646], [5.54, 4.169, 15.905], [5.187, 3.27, 13.979], [1.944, 9.429, 12.997], [9.085, 1.907, 22.096], [9.551, 8.079, 15.381], [2.378, 6.68, 15.472], [0.498, 1.623, 12.939], [2.848, 5.062, 17.024]]}, "run_times": ["melt and quench of 2 cells with the learned potential PET-MAD, 64 runs (180 atoms): 2,282 to 5,614 s each on 4 vCPUs (AMD EPYC, Intel Xeon).", "r²SCAN relaxation, 125 runs (180 atoms): 620 to 2,383 s each on 16 vCPUs (AMD EPYC, Intel Xeon).", "HSE06 single point, 4 runs (180 atoms): 995 to 1,113 s each on 16 vCPUs (AMD EPYC)."]}